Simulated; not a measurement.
{"formula": "HfVMn2", "space_group": "Fm-3m", "property": "magnetic ground state among collinear orders", "method": {"name": "r²SCAN", "program": "dft", "known_error": "On metals of V to Ni other than oxides and halides in our tests, it told rightly whether a magnet has a net moment or is an antiferromagnet in 82 of 96, made strong magnets' net moments 14% too large on average, and gave moments to 13 of 22 that have no magnetic order. Its competing phases and elements may have used any of our builds. Put on one zero, their energies agreed within 0.13 meV per atom in nine of ten, but about one magnetic run in fifty ended in another state."}, "notes": ["The moments are spins alone, and a site's is that within a sphere whose radius is about 0.4 of its atom's shortest bond.", "The values with spin–orbit coupling rest on a further run, with no atom moved and the spins started along c. All the others leave it out.", "Moments that are too large can reverse the polarisation's sign, as they do in iron.", "In our tests r²SCAN made most magnetic metals' net moments too large, a few by over half. A weak moment can be several times too large, and even a large one may not be real.", "r²SCAN's large moments on Mn made several metals' volumes over 5% too large in our tests."], "caution": "Some of these results are doubtful; see the notes after them.", "structure": {"cell": {"a": 6.3}, "sites": [["Hf", "4a", 0, 0, 0], ["V", "4b", 0.5, 0.5, 0.5], ["Mn", "8c", 0.25, 0.25, 0.25]], "relaxed_in": "r²SCAN", "starting_structure": "a calculated one from the Alexandria database"}, "values": {"magnetic_order": "ferrimagnetic", "kind_of_order_is_decided_in_this_method": true, "net_moment_μB_per_formula_unit": 2.73, "magnetisation_T": 0.51, "site_moments_μB": {"Hf": -0.31, "V": -2.28, "Mn": 3.07}, "spin_polarisation_at_fermi_level_percent": -42, "with_spin_orbit": {"sizes_of_spin_moments_μB": {"Hf": 0.3, "V": 2.27, "Mn": 3.07}, "net_spin_moment_μB_per_formula_unit": 2.76}, "without_it_on_the_same_k_points": {"sizes_of_spin_moments_μB": {"Hf": 0.31, "V": 2.28, "Mn": 3.08}, "net_spin_moment_μB_per_formula_unit": 2.75}, "list_of_orders": [{"order": "the ground state's order (spins opposed in all of the Mn–V pairs at 2.73 Å and none of the Mn–Mn pairs at 3.15 Å)", "energy_meV_per_magnetic_atom": 0}, {"order": "spins opposed in 3/4 of the Mn–V pairs at 2.73 Å and half of the Mn–Mn pairs at 3.15 Å", "energy_meV_per_magnetic_atom": 198}, {"order": "spins opposed in half of the Mn–V pairs at 2.73 Å and 1/3 of the Mn–Mn pairs at 3.15 Å (1.0 μB on V)", "energy_meV_per_magnetic_atom": 228}]}, "ground_state": {"method": "r²SCAN", "program": "dft", "energy_above_hull_meV_per_atom": 158}, "notes_on_the_results": {"notes": ["By their coarse meshes of k-points, the list's energies can be several meV off.", "The polarisation is averaged over about 0.1 eV, and is negative since it favours the minority spin.", "Spins are opposed in all of the Mn–V pairs at 2.73 Å and in none of the Mn–Mn pairs at 3.15 Å.", "This is the lowest state found from eight collinear starts. The list's distances and energies, per V or Mn atom, are from rougher runs with fewer k-points, on the structure relaxed from parallel spins. Some spins of a parallel start turned over by themselves, so there is no relaxed parallel state to compare with. The list leaves out further states, from +320 up."]}}